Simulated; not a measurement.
{"formula": "FrMo3O8", "space_group": "P-3m1", "property": "relaxed structure and formation energy", "method": {"name": "r²SCAN+U (U = 2.7 eV on Mo)", "program": "dft", "known_error": "On oxides and halides with a U in our tests, it missed measured formation enthalpies by 0.03 eV per atom and volumes by 1% on average."}, "notes": ["The values with spin–orbit coupling rest on a further run, with no atom moved and the spins started along c. All the others leave it out.", "The hull is built from a list of measured and predicted phases of these elements, in the same method. Most of those were relaxed by a learned potential and then loosely by DFT, which in a few left the potential's cell as it was.", "The energies of the metals with a U, and of O₂, F₂ and Cl₂, each have a shift that is fitted to measured formation enthalpies.", "A label such as Mo1 counts that element's sites, in the structure's order.", "The formation energy is relative to bcc Fr (a calculated form, as the solid has never been made), Mo's fitted energy and O₂'s fitted energy.", "Our list of phases has no other structure of this formula, so none was compared.", "Nearly all the compounds of Fr from which the hull is built are copies of like elements' compounds, so a missing competing phase is likelier than usual.", "Francium has no stable isotope, so this crystal is radioactive.", "Its gap is called direct or indirect in the zone of the magnetic cell, which is twice as large as the crystal's primitive cell and folds its bands.", "The gap in r²SCAN+U may be too narrow, but a U on Mo or W can also open a gap in a crystal that is really a metal.", "r²SCAN+U can choose the wrong magnetic order, or give one to a crystal that really has none."], "caution": "Some of these results are doubtful; see the notes after them.", "structure": {"cell": {"a": 5.851, "c": 8.288}, "sites": [["Fr", "1a", 0, 0, 0], ["Mo", "1b", 0, 0, 0.5], ["Mo", "2d", "1/3", "2/3", 0.2853], ["O", "2d", "1/3", "2/3", 0.0771], ["O", "6i", 0.1665, 0.8335, 0.3525]], "relaxed_in": "r²SCAN+U (U = 2.7 eV on Mo)", "before_relaxation": {"source": "a guess, made by putting other elements into another crystal's structure, with its cell estimated from like compounds, by learned potentials and a fit to DFT's volumes", "space_group": "P-3m1", "cell": {"a": 5.827, "c": 7.777}, "sites": [["Fr", "1a", 0, 0, 0], ["Mo", "1b", 0, 0, 0.5], ["Mo", "2d", "1/3", "2/3", 0.2788], ["O", "2d", "1/3", "2/3", 0.055], ["O", "6i", 0.1627, 0.8373, 0.3569]]}}, "values": {"formation_energy_eV_per_atom": -2.067, "energy_above_hull_meV_per_atom": 0, "band_gap_eV": 2.44, "gap_is_direct": false, "least_direct_gap_eV": 2.59, "density_g_per_cm3": 4.32, "volume_Å3_per_atom": 20.48, "magnetic_order": "antiferromagnetic", "kind_of_order_is_decided_in_this_method": true, "net_moment_μB_per_formula_unit": 0.0, "formation_energy_with_spin_orbit_eV_per_atom": -2.066, "band_gap_with_spin_orbit_eV": 2.42, "dimensions_of_bonding": 3, "is_polar": false, "nearest_neighbours_Å": {"Mo–O": 1.73, "Fr–O": 3.37}, "neighbours": {"Fr": "12 O (6 at 3.37 and 6 at 3.44 Å)", "Mo1": "6 O at 2.08 Å [MoO₆ octahedron]", "Mo2": "4 O (1 at 1.73 and 3 at 1.78 Å) [MoO₄ tetrahedron]", "O1": "1 Mo at 1.73 Å and 3 Fr at 3.44 Å", "O2": "2 Mo at 1.78 and 2.08 Å (162° apart) and 1 Fr at 3.37 Å"}, "shortest_distances_of_other_pairs_Å": {"Mo–Mo": 3.82}, "lowest_mixture_of_other_formulas": [{"formula": "Fr2Mo3O10", "space_group": "C2/c", "share_of_atoms": 0.625, "formation_energy_eV_per_atom": -2.072, "structure_is_by_analogy": true}, {"formula": "MoO2", "space_group": "P4_2/mnm", "share_of_atoms": 0.375, "formation_energy_eV_per_atom": -2.052, "structure_is_from": "the Materials Project"}], "energy_above_that_mixture_meV_per_atom": -2}, "notes_on_the_results": {"notes": ["DFT reaches this structure both by itself and after a learned potential has taken the relaxation's first steps. No distortion of lower symmetry was looked for, except any that an order of spins or orbitals brings, so the crystal may be unstable against one.", "Through its 6 O, Mo1 shares corners with 6 Mo (Mo–O–Mo 162°). Through its 4 O, Mo2 shares corners with 3 Mo (Mo–O–Mo 162°). That count leaves out Fr.", "The relaxed crystal is itself among the listed phases, one built by analogy with a form of CsMo₃O₈.", "A non-collinear magnetic order, of which none was calculated, is likely to be lower.", "Occupations of the d shells' natural orbitals, out of 1 for each spin, with U = 2.7 eV on Mo: Mo1, majority 0.95, 0.94 × 2, 0.28 × 2 and minority 0.24 × 2, 0.11, 0.10 × 2; Mo2, majority 0.43 × 2, 0.40, 0.39, 0.38 and minority 0.41 × 2, 0.40, 0.38, 0.37."]}, "run_times": {"relaxation_and_ground_state": ["The learned potential PET-MAD, first guess at the structure, which DFT may not use (12 atoms): 9 s on 4 vCPUs (AMD EPYC).", "r²SCAN+U single point, 7 runs: from 10 s (12 atoms, 36 k-points, light settings) to 49 s (24 atoms, 18 k-points, spin-polarised, light settings) on 4 vCPUs (Intel Xeon), summing to 3.2 min.", "r²SCAN+U single point, 4 runs (spin-polarised): from 17 s (12 atoms, 240 k-points) to 2.0 min (24 atoms, 144 k-points) on 16 vCPUs, summing to 3.0 min.", "r²SCAN+U relaxation, 2 runs (spin-polarised): 39 s (12 atoms, 100 k-points, 7 steps) and 58 s (24 atoms, 24 k-points, 4 steps) on 16 vCPUs (Intel Xeon).", "r²SCAN+U relaxation (12 atoms, 48 k-points, spin-polarised, 5 steps): 60 s on 4 vCPUs (Intel Xeon).", "r²SCAN+U single point with band energies, 3 runs (24 atoms, spin-polarised): from 46 s (16 k-points, bands at 11 k-points) to 64 s (144 k-points, bands at 64 k-points) on 16 vCPUs (Intel Xeon), summing to 2.9 min.", "r²SCAN+U+SOC single point with band energies (24 atoms, 16 k-points, bands at 11 k-points): 3.2 min on 16 vCPUs (Intel Xeon).", "Together these used 3.1 vCPU-hours."]}}